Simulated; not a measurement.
{"formula": "Ag2MgGeO4", "space_group": "I-4", "property": "Seebeck coefficient against doping and temperature", "of": {"carriers": "holes"}, "method": {"name": "Boltzmann equation at a constant relaxation time, on HSE06's bands with spin–orbit coupling, as our own script fitted them to its levels and r²SCAN's", "program": "The DFT code and BoltzTraP2 26.3.1", "known_error": "In our tests on 16 doped crystals with gaps under 1 eV in r²SCAN, it missed 66 measured coefficients by 20 μV/K in the median, and nine in ten by under 70."}, "notes": ["BoltzTraP2 interpolated the bands from 207 k-points that symmetry leaves distinct, and misses further points near the edges by about 1 meV.", "Each mass is that of one parabolic band with as many holes and the same conductivity or Seebeck coefficient.", "While one sign of carrier conducts, the coefficient depends on how the relaxation time changes with energy, and not on its length. The second set of values has scattering in proportion to the density of states, which in doped crystals missed measurements by more, nearly always falling short, and sometimes had the wrong sign.", "Doping only moves the Fermi level in the static crystal's bands, which is crude at 10²¹ per cm³. Phonon drag and polarons are left out, and whether the crystal can be so doped or so heated isn't calculated.", "The remaining notes are on the crystal's structure and ground state.", "r²SCAN puts Cu's and Ag's filled d levels too high, so such a compound's gap is typically 0.8 to 1.5 eV too narrow, and can close."], "caution": "Some of these results are doubtful; see the notes after them.", "values": {"net_doping_per_cm3": [1e+18, 1e+19, 1e+20, 1e+21], "seebeck_coefficient_microvolt_per_K": {"300 K": [761, 563, 365, 172], "600 K": [814, 616, 418, 218], "900 K": [841, 643, 444, 245]}, "seebeck_coefficient_with_scattering_by_density_of_states_microvolt_per_K": {"300 K": [715, 517, 322, 143], "600 K": [786, 588, 389, 192], "900 K": [817, 621, 422, 224]}, "seebeck_coefficient_by_axis_microvolt_per_K": {"a": {"300 K": [761, 563, 365, 172], "600 K": [813, 615, 416, 217], "900 K": [838, 640, 442, 242]}, "c": {"300 K": [744, 546, 351, 179], "600 K": [862, 664, 467, 276], "900 K": [912, 714, 516, 319]}}, "conductivity_over_relaxation_time_1e18_per_ohm_m_s": {"300 K": [0.0087, 0.087, 0.86, 8.2], "600 K": [0.0067, 0.067, 0.66, 6.3], "900 K": [0.005, 0.05, 0.5, 4.7]}, "conductivity_over_relaxation_time_by_axis_1e18_per_ohm_m_s": {"a": {"300 K": [0.013, 0.13, 1.3, 12], "600 K": [0.0098, 0.098, 0.97, 9.2], "900 K": [0.0073, 0.073, 0.72, 6.9]}, "c": {"300 K": [0.0006, 0.006, 0.059, 0.51], "600 K": [0.00053, 0.0053, 0.053, 0.52], "900 K": [0.00053, 0.0053, 0.053, 0.53]}}, "fermi_level_below_the_valence_band_top_eV": {"300 K": [-0.17, -0.11, -0.05, 0.02], "600 K": [-0.39, -0.27, -0.15, -0.02], "900 K": [-0.63, -0.45, -0.27, -0.09]}, "conductivity_mass_in_electron_masses": {"300 K": [3.3, 3.3, 3.3, 3.4], "600 K": [4.2, 4.2, 4.2, 4.5], "900 K": [5.6, 5.6, 5.6, 5.9]}, "seebeck_mass_in_electron_masses": {"300 K": [7.9, 7.9, 7.9, 7.5], "600 K": [6.0, 6.0, 6.0, 5.6], "900 K": [4.9, 4.9, 4.9, 4.7]}, "highest_power_factor_over_relaxation_time_1e10_W_per_m_K2_s": {"300 K": 24, "600 K": 30, "900 K": 28}, "doping_at_that_power_factor_per_cm3": {"300 K": 1e+21, "600 K": 1e+21, "900 K": 1e+21}, "seebeck_coefficient_at_that_power_factor_microvolt_per_K": {"300 K": 172, "600 K": 218, "900 K": 245}, "gap_of_these_bands_eV": 1.93}, "structure": {"cell": {"a": 5.054, "c": 8.599}, "sites": [["Ag", "2a", 0, 0, 0], ["Ag", "2c", 0, 0.5, 0.25], ["Mg", "2b", 0, 0, 0.5], ["Ge", "2d", 0, 0.5, 0.75], ["O", "8g", 0.1624, 0.2665, 0.6324]], "relaxed_in": "r²SCAN", "starting_structure": "a calculated one from the Alexandria database"}, "ground_state": {"method": "r²SCAN", "program": "dft", "energy_above_hull_meV_per_atom": 42, "magnetic_order": "none"}, "notes_on_the_results": {"notes": ["The bands are r²SCAN's, corrected by a fit to HSE06's own levels at 56 k-points. Near the edges the fit misses a point that is left out of it by about 2 meV, on average.", "The bands have a gap of 1.93 eV, against a gap of 0.77 eV in r²SCAN with spin–orbit coupling.", "Within 0.3 eV of their top, the valence bands have maxima at a point near k = (0.48, 0.01, 0.01) (4 valleys, in one spin–orbit branch), at the zone-boundary point k = (0.5, 0, 0.5) (2 valleys, in one spin–orbit branch, 0.03 eV lower), at a point near k = (0.13, 0.64, 0.01) (4 valleys, in one spin–orbit branch, 0.21 eV lower) and at a point near k = (0.15, 0.65, 0) (4 valleys, in one spin–orbit branch, 0.29 eV lower). Here k is in the reciprocal axes of the conventional cell. Valleys with a barrier of under 15 meV between them count as one. Where the coupling parts the spins, a valley that is named for a point may lie beside it.", "The values without an axis are for grains of all orientations side by side. It can conduct under 5% as well along c as it does at best, so the coefficient there is of little use.", "The highest power factor is sought among the dopings of 10¹⁷ to 10²¹ per cm³ that give the coefficient the carriers' own sign, and leave the Fermi level within 0.5 eV of the gap. At 300, 600 and 900 K it is still rising at one of those limits."]}, "run_times": {"this_property": ["r²SCAN+SOC single point with band energies, 5 runs (8 atoms, 6×6×6 k-mesh): from 10 s (bands at 14 k-points) to 21 s (bands at 142 k-points) on 16 vCPUs (AMD EPYC), summing to 69 s.", "Gaussian-process model of a hybrid's correction to the bands, 3 runs: 2 to 4 s each on 4 vCPUs (AMD EPYC), summing to 8 s.", "HSE06+SOC single point with band energies, 2 runs (8 atoms, 32 k-points, light settings): 45 s (bands at 20 k-points) and 54 s (bands at 28 k-points) on 16 vCPUs (AMD EPYC).", "BoltzTraP2, band interpolation and Boltzmann transport (8 atoms, 12 bands, 207 irreducible k-points): 19 s on 4 vCPUs (AMD EPYC).", "BoltzTraP2, band interpolation and search for valleys (8 atoms, 12 bands, 207 irreducible k-points): 8 s on 4 vCPUs (AMD EPYC).", "Together these used 47 vCPU-minutes."]}}